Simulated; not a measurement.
{"formula": "Y3Pd", "space_group": "Pnma", "property": "magnetic moments under pressure", "method": {"name": "r²SCAN, from cells of slightly less and more volume with the shape and atoms relaxed, at 0 K", "program": "dft", "known_error": "In our tests of r²SCAN on three strongly magnetic metals, the net moment's fall with pressure was within 12% of the measured one in two of them, but three times too small in YFe₂, and in 29 crystals whose d ln m/d ln V was 1 or more, another meta-GGA found no magnetic order in half, and typically differed by a factor of two in the rest."}, "caution": "The crystal's structure or ground state is in some doubt; see the notes after the results.", "values": {"log_moment_slope_with_log_volume": 1.26, "hydrostatic_bulk_modulus_GPa": 53.2}, "structure": {"cell": {"a": 7.077, "b": 9.902, "c": 6.452}, "sites": [["Y", "4c", 0.0308, 0.25, 0.1393], ["Y", "8d", 0.1752, 0.0633, 0.6766], ["Pd", "4c", 0.3849, 0.25, 0.941]], "relaxed_in": "r²SCAN", "starting_structure": "a calculated one from the Materials Project"}, "ground_state": {"method": "r²SCAN", "program": "dft", "energy_above_hull_meV_per_atom": 0, "magnetic_order": "ferromagnetic"}, "notes_on_the_results": {"notes": ["With 2% less and more volume (steps of 0.02 in ln V), and the shape and atoms relaxed, in the same magnetic order, the pressure changes by +1.10 and −1.03 GPa, which is a bulk modulus of 53.2 GPa. Each 1% of volume changes a by 0.29%, b by 0.45% and c by 0.26%.", "The integral of the spin density's size, which is 0.28 μB per atom, changes by −2.73% when squeezed and by +2.30% when stretched, so d ln m/d ln V is 1.26. The net moment changes by −0.041 and +0.035 μB per formula unit.", "The remaining notes are on the crystal's structure and ground state.", "DFT often gives a metal weak moments that the real one lacks, so this one's may not be real."]}, "run_times": {"this_property": ["r²SCAN relaxation in a fixed cell, 8 runs (16 atoms, 192 k-points, spin-polarised): from 98 s (2 steps) to 3.1 min (4 steps) on 16 vCPUs (AMD EPYC), summing to 19 min."]}}